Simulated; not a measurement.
{"formula": "Ca8CuAg2", "space_group": "Cm", "property": "relaxed structure and formation energy", "method": {"name": "r²SCAN", "program": "dft", "known_error": "On alloys and other crystals with few anions or none in our tests, it missed measured formation enthalpies by 0.05 eV per atom and volumes by 1.5% on average. Its competing phases and elements may have used any of our builds. Put on one zero, their energies agreed within 0.13 meV per atom in nine of ten, but about one magnetic run in fifty ended in another state."}, "notes": ["A learned potential took the relaxation's first steps, and DFT finished it. No distortion of lower symmetry was looked for, except any that an order of spins or orbitals brings, so the crystal may be unstable against one.", "The hull is built from a list of measured and predicted phases of these elements, in the same method. Most of those were relaxed by a learned potential and then loosely by DFT, which in a few left the potential's cell as it was.", "In our tests the cohesive energies of 22 transition metals missed by 0.4 eV per atom on average, and a compound carries its elements' errors in proportion.", "The states at the Fermi level are averaged over about 0.1 eV.", "A label such as Ca1 counts that element's sites, in the structure's order.", "The formation energy is relative to fcc Ca, fcc Cu and fcc Ag.", "Our list of phases has no other structure of this formula, so none was compared."], "structure": {"cell": {"a": 8.965, "b": 13.545, "c": 6.512, "beta": 110.7}, "sites": [["Ca", "2a", 0, 0, 0], ["Ca", "2a", 0.2929, 0, 0.6301], ["Ca", "4b", 0.1401, 0.2959, 0.8045], ["Ca", "4b", 0.3556, 0.3718, 0.4064], ["Ca", "4b", 0.4351, 0.1301, 0.1914], ["Cu", "2a", 0.6442, 0, 0.0201], ["Ag", "4b", 0.1541, 0.1871, 0.3257]], "relaxed_in": "r²SCAN", "before_relaxation": {"source": "a calculated one from the Alexandria database", "space_group": "Cm", "cell": {"a": 9.024, "b": 13.783, "c": 6.415, "beta": 111.15}, "sites": [["Ca", "2a", 0, 0, 0], ["Ca", "2a", 0.2909, 0, 0.6306], ["Ca", "4b", 0.1407, 0.2948, 0.8081], ["Ca", "4b", 0.3563, 0.3727, 0.4092], ["Ca", "4b", 0.4346, 0.1286, 0.1947], ["Cu", "2a", 0.6426, 0, 0.0152], ["Ag", "4b", 0.1525, 0.1888, 0.3238]]}}, "values": {"formation_energy_eV_per_atom": -0.062, "energy_above_hull_meV_per_atom": 90, "cohesive_energy_eV_per_atom": 2.45, "band_gap_eV": 0.0, "states_at_fermi_level_per_eV_per_atom": 0.83, "unenhanced_sommerfeld_coefficient_mJ_per_K2_per_mol_of_atoms": 1.96, "density_g_per_cm3": 2.69, "volume_Å3_per_atom": 33.62, "magnetic_order": "none", "dimensions_of_bonding": 3, "is_polar": true, "nearest_neighbours_Å": {"Ca–Ag": 3.01, "Ca–Cu": 3.06}, "neighbours": {"Ca1 and Ca2": "1 Cu at 3.24 to 3.27 Å, 2 Ag at 3.19 to 3.28 Å and 10 Ca at 3.76 to 4.14 Å", "Ca3": "1 Cu at 3.10 Å, 2 Ag at 3.49 and 3.66 Å and 8 Ca at 3.70 to 4.10 Å", "Ca4 and Ca5": "2 Ag at 3.01 to 3.09 Å, 1 Cu at 3.06 to 3.09 Å and 9 Ca at 3.47 to 4.06 Å", "Cu": "8 Ca at 3.06 to 3.27 Å", "Ag": "8 Ca at 3.01 to 3.66 Å"}, "lowest_mixture_of_other_formulas": [{"formula": "Ca3Ag", "space_group": "Pnma", "share_of_atoms": 0.727, "formation_energy_eV_per_atom": -0.178, "structure_is_by_analogy": true}, {"formula": "Ca2Cu", "space_group": "Pnma", "share_of_atoms": 0.273, "formation_energy_eV_per_atom": -0.084, "structure_is_from": "the Materials Project"}], "energy_above_that_mixture_meV_per_atom": 90}, "notes_on_the_results": {"notes": ["The relaxation ended with a net 0.29 μB in its cell of 11 atoms, which counts as only a trace, so the final run had no spin."]}, "run_times": {"relaxation_and_ground_state": ["The learned potential PET-MAD, first guess at the structure, which DFT may not use (11 atoms): 11 s on 4 vCPUs (Intel Xeon).", "r²SCAN single point, 2 runs (11 atoms): 30 s (96 k-points, light settings) and 69 s (24 k-points, spin-polarised) on 4 vCPUs (Intel Xeon).", "r²SCAN single point, 2 runs (11 atoms): 14 s (252 k-points) and 21 s (96 k-points, spin-polarised, light settings) on 16 vCPUs (AMD EPYC).", "r²SCAN relaxation, 2 runs (11 atoms, 96 k-points, spin-polarised, 4 steps): 2.2 to 2.4 min each on 16 vCPUs (Intel Xeon).", "r²SCAN single point with band energies (11 atoms, 135 k-points, bands at 188 k-points): 79 s on 16 vCPUs (AMD EPYC).", "Together these used 1.9 vCPU-hours."]}}